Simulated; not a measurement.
{"formula": "Hf2Pd2AlSb", "space_group": "I-42d", "property": "point defect", "of": {"defect": "Se on Sb's site"}, "method": {"name": "HSE06 supercell at one k-point, with the atoms held where r²SCAN left them after a search in PBEsol, and corrected for its size", "program": "VASP 6.6.1, with our DFT code for the band gap and the permittivities, and pydefect 0.10.1 for the correction"}, "notes": ["Charges from +1 to −1 were calculated, in a supercell of 60 atoms whose images lie 11.7 Å apart. There, at one mean-value k-point, away from Γ, VASP relaxed ten defect structures with PBEsol, and then, with r²SCAN, the best at each charge that the defect held. A relaxation stops, often at its first step in the second functional, once it is predicted to gain under 4 meV more in the first or 8 meV in the second, and that gain is counted. One that runs out of steps may have up to 50 meV left. The size correction (after Kumagai and Oba) uses a static permittivity of 22 to 23 by axis.", "Only the nearest neighbours are listed, so longer bonds may be left out.", "A shallow level's depth isn't the hybrid's own, since the model takes its mass and permittivity from the study in r²SCAN.", "The remaining notes are on the crystal's structure and ground state.", "In an intermetallic compound, boride, carbide or silicide of a transition metal, the gap in r²SCAN can be too wide as well as too narrow."], "caution": "Some of these results are doubtful; see the notes after them.", "structure": {"cell": {"a": 6.245, "c": 12.492}, "sites": [["Hf", "8c", 0, 0, 0.2449], ["Pd", "8d", 0.2425, 0.25, 0.125], ["Al", "4a", 0, 0, 0], ["Sb", "4b", 0, 0, 0.5]], "relaxed_in": "r²SCAN", "starting_structure": "a calculated one from the Open Quantum Materials Database"}, "values": {"host_band_gap_eV": 0.69, "stable_charges": [1, 0], "transition_levels": [{"charges": "+1/0", "above_valence_band_eV": 0.67, "below_conduction_band_eV": 0.01, "kind": "shallow donor"}]}, "ground_state": {"method": "r²SCAN", "program": "our DFT code", "energy_above_hull_meV_per_atom": 0, "magnetic_order": "none"}, "notes_on_the_results": {"notes": ["VASP then ran HSE06 on two of the defect's structures and on the perfect cell, with the atoms held. Those are the states that were stable in r²SCAN or might become so, and the hybrid hasn't tested any other charge. The valence-band top is the perfect cell's highest level, moved by r²SCAN's step from its k-point to the true top, and the gap of 0.7 eV is HSE06's by our DFT code. These values leave out spin–orbit coupling, which narrows the ground state's gap by 0.02 eV.", "As the Fermi level rises through the gap, the defect's charge goes from +1 to 0. (+1/0) is shallow: no deeper state of its electron was found, and a hydrogen-like model with a calculated band mass of 0.56 free-electron masses binds it by roughly 0.015 eV. No negative state was found to be stable in the gap.", "Counting from the valence-band top, the study from r²SCAN's energies, in the same gap, has (+1/0) shallow, about 0.015 eV from the conduction-band bottom by a hydrogen-like model.", "At a charge of +1, it has 4 Pd at 2.71 Å and 6 Hf at 3.10 to 3.19 Å, where Sb had 4 Pd at 2.73 Å and 6 Hf at 3.12 to 3.19 Å.", "In HSE06 some of the charge is in a band at a charge of 0, so that state is left out.", "This method can miss carriers that trap themselves on low-spin Co in its oxides, so it may miss one on Pd here, and a shallow level may in truth be deep. At a charge of −1 the extra electrons spread widely from each of the search's usual starting structures that settled in PBEsol, whose conduction band lies too low. So four distorted starting structures were relaxed again at a k-point where that band lies 0.30 eV higher. None gave a settled structure with those electrons localised in the gap. A DX centre isn't ruled out.", "These further numbers aren't settled. A state at a charge of 0 isn't counted, since some of the charge is in a band. If it is counted, then by HSE06's own states, at +1 and 0, (+1/0) lies 0.04 eV inside the conduction band. The energy of so spread an electron depends on the cell. At its one k-point, the perfect crystal's lowest empty level lies 0.24 eV above the conduction-band bottom, and the electron gains up to 0.11 eV by exchange with itself."], "on_the_method": {"known_error": "Twenty donors' levels were 0.13 eV from measured ones on average, but the eight deeper than 0.1 eV were 0.3 off and the worst 1.2."}}, "run_times": {"this_property": ["Our DFT code, r²SCAN single point (12 atoms, 36 k-points): 18 s on 4 vCPUs (Intel Xeon).", "Our DFT code, HSE06 single point with band energies (12 atoms, 75 k-points, bands at 5 k-points): 4.8 min on 16 vCPUs (Intel Xeon).", "Our DFT code, r²SCAN single point with band energies (12 atoms, 75 k-points, bands at 4 k-points): 27 s on 4 vCPUs (Intel Xeon).", "Our DFT code, r²SCAN DFPT Γ-point phonons, permittivity and Born charges with their ground state (12 atoms, 147 k-points, further k-points of its own for the field's response): 4.9 min on 16 vCPUs (Intel Xeon).", "pydefect, finite-size charge corrections, 10 runs: 2 s each on 4 vCPUs (Intel Xeon), summing to 20 s.", "Its runs, timed or not, include those on the perfect crystal, and the semilocal search for the defect's structures."]}}